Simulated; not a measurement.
{"material": "YPt₂ on ZnO(000-1)", "family": "contacts to zinc oxide and gallium oxide", "design": {"semiconductor": "ZnO", "face": "(000-1)", "contact": "YPt2"}, "name": "YPt₂ on ZnO(000-1)", "semiconductor": "ZnO", "semiconductor_face": "(000-1)", "contact": "YPt2", "contact_structure": "relaxed from COD 2310882", "contact_space_group": "Fd-3m", "spin": "none, so any magnetic order is left out", "terminating_element": null, "segregated_element": null, "method": "Periodic cells of alternating semiconductor and contact, each with two interfaces and its own orientation of the contact, which takes the strain. The learned potential PET-MAD chose each cell's endings and arrangement. Our DFT code then relaxed all but the semiconductor's middle in r²SCAN (PAW, 480 eV). A barrier joins r²SCAN's Fermi level to the bulk's HSE06 band edges through the electrostatic potential in that middle, with spin–orbit coupling in the valence edge. It is the named face's, and the interface energy is the mean of that face's and the opposite one's. The interface energy is against the bulk semiconductor and the strained contact, whose strain energy is the learned potential's, at the chemical potentials given, which are in the middle of any range that is left free, and against the pure element for any added atoms. That with no reservoir has each cell at the potentials that favour it least, of those that the two crystals allow. A relaxation has settled once its forces are under 0.12 eV/Å and the next step promises under 0.03 eV, or once they are under 0.35 eV/Å and two steps have gained under 0.03 eV.", "check_against_measurements": {"summary": "This method failed its comparison with measurements on such contacts. Against published electron barriers of 28 contacts on ZnO and β-Ga₂O₃, it was 0.57 eV off (root mean square), and 0.28 eV too low on average. The difference between two contacts was 0.75 eV off, which is worse than the 0.25 eV of predicting none, as it makes barriers vary with the metal far more than measured ones do. Compounds and interface energies are unchecked. That comparison came before the search was made to favour stoichiometric faces, and a rerun of most of its cases was still worse than predicting none. The calculated gaps of ZnO and β-Ga₂O₃ are only 2.50 and 4.19 eV, against a measured 3.35 (as quoted in Allen's thesis, University of Canterbury, 2008) and 4.88 (as quoted by Mock et al., Physical Review B 96, 245205, 2017), so hole barriers are probably too low. So these values are this method's, and aren't known to be a real contact's.", "properties": {}}, "notes": ["on this polar face the barrier is rough, as the potential's slope in the semiconductor's middle is followed in a straight line to the face", "every interface is clean and at 0 K; the search lets the outer 3 to 4 Å of each crystal mix, which for a reactive metal can take up most or all of the contact, as that may be only 11 Å thick", "the search is short and can miss the lowest arrangement, and the barriers have no image lowering or band bending", "the k-mesh is shifted to leave out the zone's centre, so states at a band's very edge aren't sampled; a negative barrier means that the Fermi level lies in the band, and its size is rough", "VASP supplied the band edges' small steps from the k-mesh to the true extrema, and the spin–orbit shift", "in choosing the cells, any more or less O than a stoichiometric face has was priced at whichever end of the semiconductor's range of chemical potentials favours it least", "the search could add or remove outer atoms, so the element that meets the contact needn't be the one that usually ends this face"], "caution": "Some of these results are doubtful; see the notes after them.", "electron_barrier_eV": -0.09, "hole_barrier_eV": 2.59, "hse06_band_gap_eV": 2.5, "interface_energy_J_per_m2": -1.83, "interface_energy_with_no_reservoir_J_per_m2": 0.75, "values_are": "means over the cells", "cells_without_a_result": 0, "barrier_standard_error_eV": 0.27, "barrier_standard_error_is": "from the 0.27 eV by which such a contact's cells usually scatter", "chemical_potentials_against_the_elements_eV": {"Zn": -1.64, "O": -1.64, "Y": -1.78, "Pt": -0.89}, "cells": [{"contact_face": "(111)", "contact_strains_percent": [3.8, 3.8], "area_angstrom2": 27.3, "formula": "O27Pt12Y10Zn26", "electron_barrier_eV": -0.09, "hole_barrier_eV": 2.59, "interface_energy_J_per_m2": -1.83, "rough_electron_barrier_at_the_opposite_face_eV": -0.28, "depth_of_the_deepest_atom_whose_bonding_differs_from_the_bulks_angstrom": 5.4, "k_mesh": [6, 6, 1], "largest_force_eV_per_angstrom": 0.041, "relaxation_settled": true, "thickest_mixed_layer_angstrom": 3.0, "contact_atoms": 22, "contact_atoms_over_3.6_angstrom_from_the_semiconductors": 11, "structure_from_the_learned_potential": {"lattice_angstrom": [[4.858, 2.805, 0.0], [-4.858, 2.805, 0.0], [-2.445, -0.584, 39.945]], "species": ["Pt", "Pt", "Pt", "Y", "Zn", "Zn", "O", "O", "O", "Y", "Y", "O", "O", "O", "Zn", "Zn", "Zn", "Zn", "Zn", "Zn", "O", "O", "O", "Zn", "Zn", "Zn", "O", "O", "O", "Zn", "Zn", "Zn", "O", "O", "O", "Zn", "Zn", "Zn", "O", "O", "O", "Zn", "Zn", "Zn", "O", "O", "O", "Zn", "Zn", "Zn", "O", "O", "O", "Zn", "Zn", "Y", "O", "Zn", "O", "O", "Y", "Pt", "Y", "Pt", "Pt", "Pt", "Y", "Pt", "Y", "Pt", "Pt", "Pt", "Y", "Pt", "Y"], "cartesian_positions_angstrom": [[-2.156, 3.537, -15.511], [2.523, 3.503, -15.423], [0.139, 5.133, -15.343], [0.106, 2.115, -13.419], [1.762, 5.012, -13.418], [3.389, 2.087, -13.375], [-1.66, 1.724, -12.102], [1.866, 1.639, -12.1], [0.066, 3.959, -12.15], [1.755, 3.463, -10.726], [-1.521, 3.425, -10.511], [3.401, 2.587, -9.562], [0.182, 2.628, -9.321], [-3.174, 2.457, -9.433], [0.282, 0.786, -8.614], [0.833, 3.92, -7.815], [3.014, 2.597, -7.651], [-1.629, 2.816, -5.227], [0.009, 0.01, -5.813], [1.614, 2.819, -5.661], [1.568, 0.941, -4.96], [-1.581, 0.927, -4.918], [0.017, 3.772, -4.924], [1.619, 0.935, -2.929], [-1.619, 0.935, -2.929], [0.0, 3.74, -2.929], [-1.619, 2.805, -2.296], [0.0, 0.0, -2.296], [1.619, 2.805, -2.296], [-1.619, 2.805, -0.316], [0.0, 0.0, -0.316], [1.619, 2.805, -0.316], [1.619, 0.935, 0.316], [-1.619, 0.935, 0.316], [0.0, 3.74, 0.316], [1.619, 0.935, 2.296], [-1.619, 0.935, 2.296], [0.0, 3.74, 2.296], [-1.619, 2.805, 2.929], [0.0, 0.0, 2.929], [1.619, 2.805, 2.929], [-1.616, 2.801, 4.907], [-0.001, -0.009, 4.884], [1.615, 2.803, 4.899], [1.609, 0.929, 5.539], [-1.612, 0.922, 5.536], [0.002, 3.746, 5.555], [3.255, 3.704, 7.493], [-3.271, 3.728, 7.491], [0.014, 3.756, 7.518], [-1.62, 2.772, 8.05], [1.624, 2.81, 8.126], [0.001, 5.602, 8.308], [-1.71, 3.156, 9.974], [1.719, 2.503, 10.103], [-0.086, 0.21, 10.544], [-1.987, 1.183, 10.878], [-0.034, 3.039, 11.816], [0.436, 4.948, 12.508], [-1.871, 3.599, 12.797], [-2.385, 1.597, 13.114], [0.775, 1.645, 13.762], [-0.72, 4.363, 14.39], [-0.788, 1.684, 15.945], [-3.231, 3.088, 16.094], [1.656, 3.065, 15.893], [-0.778, 4.496, 17.673], [-2.343, 1.491, 18.102], [0.838, 1.692, 18.579], [-1.582, 3.081, 20.151], [3.317, 3.094, 20.367], [0.874, 4.477, 20.252], [0.932, 1.637, 21.871], [-0.776, 4.308, 22.39], [-2.291, 1.634, 23.025]]}, "structure_relaxed_in_r2scan": {"lattice_angstrom": [[4.858, 2.805, 0.0], [-4.858, 2.805, 0.0], [-2.478, -0.485, 39.907]], "species": ["Pt", "Pt", "Pt", "Y", "Zn", "Zn", "O", "O", "O", "Y", "Y", "O", "O", "O", "Zn", "Zn", "Zn", "Zn", "Zn", "Zn", "O", "O", "O", "Zn", "Zn", "Zn", "O", "O", "O", "Zn", "Zn", "Zn", "O", "O", "O", "Zn", "Zn", "Zn", "O", "O", "O", "Zn", "Zn", "Zn", "O", "O", "O", "Zn", "Zn", "Zn", "O", "O", "O", "Zn", "Zn", "Y", "O", "Zn", "O", "O", "Y", "Pt", "Y", "Pt", "Pt", "Pt", "Y", "Pt", "Y", "Pt", "Pt", "Pt", "Y", "Pt", "Y"], "cartesian_positions_angstrom": [[-2.177, 3.496, -15.503], [2.572, 3.446, -15.388], [0.132, 5.049, -15.336], [0.11, 2.082, -13.389], [1.771, 4.941, -13.465], [3.391, 2.025, -13.381], [-1.702, 1.776, -12.088], [1.882, 1.687, -12.067], [0.055, 3.949, -12.142], [1.74, 3.497, -10.704], [-1.538, 3.459, -10.501], [3.401, 2.628, -9.54], [0.173, 2.679, -9.305], [-3.206, 2.498, -9.434], [0.235, 0.823, -8.682], [0.845, 3.971, -7.79], [3.035, 2.501, -7.609], [-1.632, 2.838, -5.378], [-0.001, 0.001, -5.771], [1.617, 2.836, -5.631], [1.568, 0.945, -4.937], [-1.576, 0.956, -4.901], [0.012, 3.757, -4.896], [1.619, 0.935, -2.929], [-1.619, 0.935, -2.929], [0.0, 3.74, -2.929], [-1.619, 2.805, -2.296], [0.0, 0.0, -2.296], [1.619, 2.805, -2.296], [-1.619, 2.805, -0.316], [0.0, 0.0, -0.316], [1.619, 2.805, -0.316], [1.619, 0.935, 0.316], [-1.619, 0.935, 0.316], [0.0, 3.74, 0.316], [1.619, 0.935, 2.296], [-1.619, 0.935, 2.296], [0.0, 3.74, 2.296], [-1.619, 2.805, 2.929], [0.0, 0.0, 2.929], [1.619, 2.805, 2.929], [-1.606, 2.804, 4.913], [0.014, -0.012, 4.886], [1.624, 2.8, 4.91], [1.619, 0.924, 5.542], [-1.598, 0.921, 5.521], [0.011, 3.747, 5.552], [3.292, 3.709, 7.484], [-3.241, 3.719, 7.508], [0.031, 3.76, 7.532], [-1.593, 2.77, 8.051], [1.657, 2.812, 8.074], [0.022, 5.606, 8.312], [-1.668, 3.108, 10.008], [1.795, 2.464, 10.039], [-0.053, 0.199, 10.565], [-1.992, 1.179, 10.87], [0.09, 2.985, 11.762], [0.424, 4.849, 12.487], [-2.087, 3.713, 12.946], [-2.338, 1.639, 13.111], [0.735, 1.663, 13.753], [-0.683, 4.328, 14.382], [-0.844, 1.688, 15.92], [-3.302, 3.053, 16.076], [1.611, 3.019, 15.961], [-0.831, 4.494, 17.665], [-2.34, 1.509, 18.099], [0.766, 1.681, 18.574], [-1.652, 3.116, 20.142], [3.298, 3.128, 20.394], [0.824, 4.472, 20.219], [0.926, 1.666, 21.824], [-0.792, 4.285, 22.391], [-2.312, 1.674, 23.026]]}}], "notes_on_the_results": {"notes": ["at electron barriers under 0.37 eV the Fermi level is inside r²SCAN's own conduction band, whose electrons may hold the barrier up", "in its cell the two crystals have mixed, so the interface isn't abrupt: the barrier there is that of the mixed layer found, and not of the contact's own crystal and face, and the interface energy includes the heat of that reaction, as far as this thin cell and short search let it go", "the search could add or remove atoms at the chemical potentials given, as if from a reservoir, and the interface energy includes what that gained; had the two crystals been their only source, with pure elements left over, the same cells would give 0.75 J/m², or less if those elements reacted in turn"]}, "run_times": ["structure search with the learned potential PET-MAD (75 atoms): 341 s on 16 vCPUs (AMD EPYC).", "r²SCAN relaxation in our DFT code (75 atoms): 130 s on 16 vCPUs (Intel Xeon).", "r²SCAN single point in our DFT code (75 atoms): 253 s on 16 vCPUs (Intel Xeon)."]}